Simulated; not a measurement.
{"formula": "AgCrGeSe3", "space_group": "Cmcm", "property": "band gap and magnetic moments under pressure", "method": {"name": "r²SCAN, from cells of slightly less and more volume with the shape and atoms relaxed, at 0 K", "program": "dft", "known_error": "In our tests of r²SCAN on nine mostly stiff crystals without moments, the gap's dE/d ln V was on average 1.0 eV from the measured one and its dE/dP 7 meV per GPa, though a soft crystal's error per GPa can be many times that, and those tests say nothing of a magnet's slopes."}, "notes": ["The remaining notes are on the crystal's structure and ground state.", "r²SCAN can choose the wrong magnetic order, or give one to a crystal that really has none."], "caution": "Some of these results are doubtful; see the notes after them.", "structure": {"cell": {"a": 3.688, "b": 14.066, "c": 10.163}, "sites": [["Ag", "4c", 0, 0.3165, 0.25], ["Cr", "4a", 0, 0, 0], ["Ge", "4c", 0, 0.666, 0.25], ["Se", "4c", 0, 0.0408, 0.25], ["Se", "8f", 0, 0.3772, 0.0157]], "relaxed_in": "r²SCAN", "starting_structure": "a calculated one from the Open Quantum Materials Database"}, "values": {"gap_slope_with_pressure_meV_per_GPa": -11.7, "gap_slope_with_log_volume_eV": 0.47, "least_direct_gap_slope_with_log_volume_eV": -0.83, "log_moment_slope_with_log_volume": 0.22, "hydrostatic_bulk_modulus_GPa": 40.6}, "ground_state": {"method": "r²SCAN", "program": "dft", "energy_above_hull_meV_per_atom": 75, "band_gap_eV": 0.82, "magnetic_order": "antiferromagnetic"}, "notes_on_the_results": {"notes": ["With 2% less and more volume (steps of 0.02 in ln V), and the shape and atoms relaxed, in the same magnetic order, the pressure changes by +0.84 and −0.78 GPa, which is a bulk modulus of 40.6 GPa. Each 1% of volume changes a by 0.21%, b by 0.81% and c by −0.03%.", "The r²SCAN gap changes by −10 meV when squeezed and by +9 meV when stretched, so dE/d ln V is 0.47 eV and dE/dP is −11.7 meV per GPa.", "The least direct gap changes by +20 meV when squeezed and by −13 meV when stretched, so its dE/d ln V is −0.83 eV and its dE/dP is 20.5 meV per GPa.", "The integral of the spin density's size, which is 0.60 μB per atom, changes by −0.42% when squeezed and by +0.44% when stretched, so d ln m/d ln V is 0.22.", "A slope of under 1 eV in the volume is within the method's error, so even its sign is unsure.", "The remaining notes are on the crystal's structure and ground state.", "Without a U, the gap in r²SCAN of a compound with moments on an open d shell can be several times too narrow."]}, "run_times": {"this_property": ["r²SCAN relaxation in a fixed cell, 6 runs (12 atoms, 160 k-points, spin-polarised): from 31 s (3 steps) to 59 s (5 steps) on 16 vCPUs (AMD EPYC), summing to 4.5 min.", "r²SCAN single point with band energies, 3 runs (12 atoms, 160 k-points, spin-polarised): from 14 s (bands at 33 k-points) to 19 s (bands at 39 k-points) on 16 vCPUs (AMD EPYC), summing to 48 s.", "Together these used 86 vCPU-minutes."]}}